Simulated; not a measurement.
{"formula": "La2NiPt6B", "space_group": "R-3m", "property": "relaxed structure and formation energy", "method": {"name": "r²SCAN", "program": "our DFT code", "known_error": "On magnetic metals in our tests, it missed measured formation enthalpies by 0.08 eV per atom and volumes by 2% on average. Its competing phases and elements may have used any of our builds. Put on one zero, their energies agreed within 0.13 meV per atom in nine of ten, but about one magnetic run in fifty ended in another state."}, "notes": ["A learned potential took the relaxation's first steps, and DFT finished it. No distortion of lower symmetry was looked for, except any that an order of spins or orbitals brings, so the crystal may be unstable against one.", "The values with spin–orbit coupling rest on a further run, with no atom moved and the spins started along c. All the others leave it out. In our tests on six compounds, our DFT code and VASP differed by 0.01 eV per atom on average in the coupling's effect on the formation energy.", "The hull is built from a list of measured and predicted phases of these elements, in the same method. Most of those were relaxed by a learned potential and then loosely by DFT, which in a few left the potential's cell as it was.", "In our tests the cohesive energies of 22 transition metals missed by 0.4 eV per atom on average, and a compound carries its elements' errors in proportion.", "The states at the Fermi level are averaged over about 0.1 eV.", "Our list of phases has no other structure of this formula, so none was compared.", "r²SCAN can give a metal moments that are too large, or that the real one lacks, and can choose the wrong order."], "caution": "Some of these results are doubtful; see the notes after them.", "values": {"formation_energy_eV_per_atom": -0.859, "energy_above_hull_meV_per_atom": 50, "cohesive_energy_eV_per_atom": 6.14, "band_gap_eV": 0.0, "states_at_fermi_level_per_eV_per_atom": 0.39, "unenhanced_sommerfeld_coefficient_mJ_per_K2_per_mol_of_atoms": 0.91, "density_g_per_cm3": 13.9, "volume_Å3_per_atom": 18.13, "magnetic_order": "antiferromagnetic", "kind_of_order_is_decided_in_this_method": false, "net_moment_μB_per_formula_unit": 0.0, "formation_energy_with_spin_orbit_eV_per_atom": -0.826, "band_gap_with_spin_orbit_eV": 0.0, "states_at_fermi_level_with_spin_orbit_per_eV_per_atom": 0.39, "dimensions_of_bonding": 3, "is_polar": false, "nearest_neighbours_Å": {"Pt–B": 2.11, "Ni–Pt": 2.56, "La–Pt": 3.07}, "neighbours": {"La": "9 Pt (6 at 3.07 and 3 at 3.38 Å), 3 Ni at 3.40 Å and 3 La at 3.73 Å", "Ni": "6 Pt at 2.56 Å and 6 La at 3.40 Å [icosahedron]", "Pt": "1 B at 2.11 Å, 1 Ni at 2.56 Å, 6 Pt (2 at 2.70, 2 at 2.97 and 2 at 2.98 Å) and 3 La (2 at 3.07 and 1 at 3.38 Å)", "B": "6 Pt at 2.11 Å [BPt₆ octahedron]"}, "lowest_mixture_of_other_formulas": [{"formula": "La2Pt8B", "space_group": "Amm2", "share_of_atoms": 0.386, "formation_energy_eV_per_atom": -0.911, "structure_is_by_analogy": true}, {"formula": "La7Pt16", "space_group": "I-42m", "share_of_atoms": 0.323, "formation_energy_eV_per_atom": -1.148, "structure_is_by_analogy": true}, {"formula": "LaPt3B", "space_group": "P4mm", "share_of_atoms": 0.158, "formation_energy_eV_per_atom": -0.98, "structure_is_by_analogy": true}, {"formula": "Ni3B", "space_group": "Pnma", "share_of_atoms": 0.133, "formation_energy_eV_per_atom": -0.241, "structure_is_from": "the Materials Project"}], "energy_above_that_mixture_meV_per_atom": 50}, "structure": {"cell": {"a": 5.687, "c": 19.418}, "sites": [["La", "6c", 0, 0, 0.2879], ["Ni", "3a", 0, 0, 0], ["Pt", "18h", 0.1584, 0.8416, 0.1044], ["B", "3b", 0, 0, 0.5]], "relaxed_in": "r²SCAN", "before_relaxation": {"source": "a calculated one from the Alexandria database", "space_group": "R-3m", "cell": {"a": 5.723, "c": 19.511}, "sites": [["La", "6c", 0, 0, 0.288], ["Ni", "3a", 0, 0, 0], ["Pt", "18h", 0.1592, 0.8408, 0.1037], ["B", "3b", 0, 0, 0.5]]}}, "notes_on_the_results": {"notes": ["The formation energy is relative to double hcp La, ferromagnetic fcc Ni, fcc Pt and α-rhombohedral B.", "The magnetic order is undecided, since the lowest states are too close to rank with confidence.", "Against the structure on which the magnetic orders were first compared, the lowest one's relaxation strains the crystal by up to 1.3%."]}, "run_times": {"relaxation_and_ground_state": ["The learned potential PET-OMat, first guess at the structure, which DFT may not use (10 atoms): 10 s on 4 vCPUs (AMD EPYC).", "Our DFT code, r²SCAN single point, 5 runs (10 atoms): from 9 s (4×4×4 k-mesh, spin-polarised) to 33 s (200 k-points, spin-polarised, light settings) on 4 vCPUs (Intel Xeon), summing to 89 s.", "Our DFT code, r²SCAN single point, 8 runs (spin-polarised): from 13 s (20 atoms, 98 k-points, light settings) to 3.0 min (40 atoms, 256 k-points) on 16 vCPUs (AMD EPYC), summing to 6.0 min.", "Our DFT code, r²SCAN relaxation, 4 runs (spin-polarised): from 13 s (10 atoms, 245 k-points, 5 steps) to 4.8 min (40 atoms, 256 k-points, 5 steps) on 16 vCPUs (AMD EPYC), summing to 5.9 min.", "Our DFT code, r²SCAN single point with band energies (20 atoms, 512 k-points, bands at 94 k-points, spin-polarised): 64 s on 16 vCPUs (AMD EPYC).", "Our DFT code, r²SCAN single point with density of states (20 atoms, 50 k-points, 400-point k-mesh for the density of states, spin-polarised): 25 s on 16 vCPUs (AMD EPYC).", "Our DFT code, r²SCAN+SOC single point with density of states (20 atoms, 50 k-points, 400-point k-mesh for the density of states): 72 s on 16 vCPUs (AMD EPYC).", "Together these used 4.0 vCPU-hours."]}}